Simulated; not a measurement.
{"formula": "Sr3MgPdO6", "space_group": "R-3c", "property": "lattice thermal conductivity", "of": {"temperature_K": 600}, "method": {"name": "the phonons' Boltzmann equation with three-phonon, four-phonon and isotope scattering, and wave-like tunnelling between branches, on forces from r²SCAN", "program": "The DFT code, phono3py 4.13 and FourPhonon 1.3, with our own scripts for the force constants", "known_error": "In our test of r²SCAN near 300 K on 7 crystals with such strongly damped phonons, it was typically a factor of 1.4 from the measured value, and mostly too low."}, "notes": ["The crystal is taken as perfectly ordered, and any mixing of its elements on one kind of site, as in a solid solution, would usually lower the conductivity, and greatly if their masses differ widely.", "The conductivity is a mean over directions, for the perfect lattice as it is at 0 K, whether or not that survives to this temperature.", "The force constants were fitted to the forces in 64 randomly displaced supercells, with Born charges found by perturbation theory with r²SCAN.", "The strongest bonds set the cubic forces' share, which says little of a loosely held atom.", "The carriers' medians are weighted by the heat that each mode carries, and that of the free path needn't be the product of the other two. These medians follow whichever modes still carry the heat, so more scattering can raise them.", "Branches are counted from the lowest at each wavevector.", "The phonons' mesh has 375 wavevectors, and a listed mode's share of the heat is that of all its equivalent wavevectors together. The modes nearest Γ also stand for the longer waves that the mesh misses, so their shares, and those of the lowest frequencies, depend on the mesh.", "Tunnelling between branches is in the conductivity, and is left out of the shares of the heat and of the medians.", "Wavevectors q are in the reciprocal axes of the conventional cell.", "The remaining notes are on the crystal's structure and ground state.", "In our tests on compounds of Rh, Ir, Pd, Pt or Au with oxygen or a halogen, the gap in r²SCAN was typically 30 to 50% narrower than HSE06's, which may itself be too wide."], "caution": "Some of these results are doubtful; see the notes after them.", "values": {"conductivity_W_per_m_K": 2.8, "conductivity_by_axis_W_per_m_K": {"a": 2.5, "b": 2.5, "c": 3.5}, "isotopically_pure_conductivity_W_per_m_K": 2.8, "conductivity_in_100_nm_grains_W_per_m_K": 2.4, "conductivity_by_axis_within_one_100_nm_grain_W_per_m_K": {"a": 2.1, "b": 2.1, "c": 3.0}, "frequency_below_which_heat_is_carried_in_100_nm_grains_cm-1": {"50%": 84, "90%": 234}, "percent_of_heat_by_the_lowest_three_branches_in_100_nm_grains": 62, "lattice_thermal_diffusivity_mm2_per_s": 0.95, "isochoric_heat_capacity_MJ_per_m3_K": 2.92, "heat_carriers": {"median_free_path_nm": 13, "median_speed_km_per_s": 3.3, "median_lifetime_ps": 3.1, "percent_of_heat_capacity_that_carries_half_the_heat": 0.82}, "frequency_below_which_heat_is_carried_cm-1": {"50%": 73, "90%": 213}, "percent_of_heat_by_frequency_cm-1": {"0 to 50": 31, "50 to 100": 37, "100 to 150": 12, "150 to 200": 9, "200 to 250": 3, "250 to 300": 1, "300 to 350": 2, "over 350": 5}, "percent_of_heat_by_branch": {"1": 19, "2": 24, "3": 26, "4": 3, "5": 1, "6": 1, "7 to 66": 27}, "modes_that_carry_the_most_heat": [{"branch": 3, "at": "q = (1/5, 0, 0)", "equivalent_wavevectors": 6, "frequency_cm-1": 49, "speed_km_per_s": 6.0, "lifetime_ps": 10, "percent_of_heat": 7.2}, {"branch": 3, "at": "q = (0, 0, 1/5)", "equivalent_wavevectors": 2, "frequency_cm-1": 40, "speed_km_per_s": 6.5, "lifetime_ps": 16, "percent_of_heat": 3.4}, {"branch": 2, "at": "q = (1/5, 0, 0)", "equivalent_wavevectors": 6, "frequency_cm-1": 28, "speed_km_per_s": 3.5, "lifetime_ps": 13, "percent_of_heat": 3.2}, {"branch": 2, "at": "q = (0, 1/5, 1/5)", "equivalent_wavevectors": 6, "frequency_cm-1": 39, "speed_km_per_s": 3.8, "lifetime_ps": 13, "percent_of_heat": 2.9}, {"branch": 2, "at": "q = (1/5, 0, 1/5)", "equivalent_wavevectors": 6, "frequency_cm-1": 38, "speed_km_per_s": 3.8, "lifetime_ps": 13, "percent_of_heat": 2.9}, {"branch": 3, "at": "q = (0, 1/5, 1/5)", "equivalent_wavevectors": 6, "frequency_cm-1": 58, "speed_km_per_s": 5.6, "lifetime_ps": 5.3, "percent_of_heat": 2.7}, {"branch": 3, "at": "q = (1/5, 0, 1/5)", "equivalent_wavevectors": 6, "frequency_cm-1": 60, "speed_km_per_s": 5.7, "lifetime_ps": 4.7, "percent_of_heat": 2.4}, {"branch": 1, "at": "q = (1/5, 0, 0)", "equivalent_wavevectors": 6, "frequency_cm-1": 26, "speed_km_per_s": 3.2, "lifetime_ps": 12, "percent_of_heat": 2.4}], "heat_capacity_weighted_anharmonic_linewidth_percent_of_frequency": 4.3, "cubic_forces_at_classical_thermal_displacements_percent_of_harmonic": 20, "four_phonon_percent_of_heat_carrying_phonons_scattering": 10, "tunnelling_percent_of_conductivity": 20}, "structure": {"cell": {"a": 9.635, "c": 11.014}, "sites": [["Sr", "18e", 0.3667, 0, 0.25], ["Mg", "6a", 0, 0, 0.25], ["Pd", "6b", 0, 0, 0], ["O", "36f", 0.0218, 0.1726, 0.3851]], "relaxed_in": "r²SCAN", "starting_structure": "a guess, made by putting other elements into another crystal's structure, and relaxing or resizing it with learned potentials"}, "ground_state": {"method": "r²SCAN", "program": "dft", "energy_above_hull_meV_per_atom": 0, "magnetic_order": "none"}, "notes_on_the_results": {"notes": ["The conductivity would be 9% higher without four-phonon scattering, and unchanged in the relaxation-time approximation.", "Our own correction for the longest sound waves, which phono3py's mesh samples poorly, gives 11% of the conductivity.", "The grains' walls are taken to scatter every phonon. The conductivity in grains includes 0.56 W/(m K) of tunnelling, which was calculated again with the walls' scattering added to the modes' widths. The values by axis within one grain include tunnelling.", "Tunnelling isn't calculated again for the mean values without four-phonon scattering and with one isotope of each element, but is held at 0.56 W/(m K).", "By the fitted force constants, the lowest optical mode at Γ is 118 cm⁻¹, moving the atoms mostly along c, with 99% of its kinetic energy on Sr; and the lowest mode of the waves that double the cell, at q = (1/2, 0, 1/2), is 79 cm⁻¹, moving the atoms mostly perpendicular to c, with 64% of its kinetic energy on Sr, 16% on Pd and 16% on O. A mode can be low because its atoms are heavy, so these shares needn't show which atom is held most loosely.", "At 600 K its phonons are strongly damped. Heat then also shifts their frequencies, which is left out, and can change the value by a third or more.", "A separate calculation of its harmonic spectrum, by frozen waves, found no imaginary mode at its own wavevectors."]}, "run_times": {"this_property": ["Drawing of randomly displaced supercells: 2 s on 4 vCPUs (AMD EPYC).", "r²SCAN single point, 56 runs: from 10 s (110 atoms, 2 k-points) to 34 s (110 atoms, 4 k-points) on 16 vCPUs, summing to 15 min.", "r²SCAN single point, 12 runs (66 atoms, 4 k-points): 18 to 22 s each on 4 vCPUs (AMD EPYC), summing to 4.0 min.", "r²SCAN DFPT permittivity and Born charges with their ground state (22 atoms, 54 k-points, further k-points of its own for the field's response): 24 s on 16 vCPUs (AMD EPYC).", "phono3py and FourPhonon, phonon Boltzmann transport with three-phonon scattering and randomly sampled four-phonon processes, after a fit of force constants to given forces (22 atoms, 375 three-phonon q-points): 6.7 min on 16 vCPUs (AMD EPYC).", "Together these used 6.2 vCPU-hours."]}}